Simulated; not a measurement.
{"formula": "Y2CrAuC", "space_group": "P4/mmm", "property": "Mössbauer parameters", "of": {"nucleus": "197Au"}, "method": {"name": "r²SCAN", "program": "dft", "known_error": "Those of linear gold(I) were 11 to 38% too small, and those of square-planar gold(III) up to 1.9 mm/s off, most of all where the measured one is near zero. These runs use the DFT code's usual PAW data, as the ground state did."}, "notes": ["The hyperfine field rests on the calculated magnetic order, leaves out its orbital and dipolar parts, which can be as large, and isn't given as a value. It has hardly been tested at this nucleus, and may be several times off.", "Spin–orbit coupling is left out, which can move the gradients at and beside Au. In our tests it moved some heavy elements' by next to nothing, and Bi's in Bi₂Se₃ by over half.", "The gradients are those of the magnetic state, whose order, uneven filling of the orbitals or slight distortion can give a site a gradient or an asymmetry that the structure's symmetry forbids.", "The line was fitted to shifts from −1.47 to +2.45 mm/s, so one outside that range may be further off.", "The remaining notes are on the crystal's structure and ground state.", "r²SCAN puts the magnetic metals Cr, Fe and Co too low in energy beside many of their compounds, so one that has been made can seem unstable, most of all where that element is among its competing phases.", "r²SCAN can give a metal moments that are too large, or that the real one lacks, and can choose the wrong order."], "values": {"sites": {"Au": {"isomer_shift_mm_per_s": null, "quadrupole_splitting_mm_per_s": 1.77, "Vzz_1e21_V_per_m2": 16.7, "asymmetry": 0, "Vzz_axis": "along c", "contact_hyperfine_field_T": null}}}, "structure": {"cell": {"a": 4.99, "c": 3.877}, "sites": [["Y", "2e", 0, 0.5, 0.5], ["Cr", "1a", 0, 0, 0], ["Au", "1c", 0.5, 0.5, 0], ["C", "1b", 0, 0, 0.5]], "relaxed_in": "r²SCAN", "starting_structure": "a calculated one from the Alexandria database"}, "ground_state": {"method": "r²SCAN", "program": "dft", "energy_above_hull_meV_per_atom": 32, "magnetic_order": "ferromagnetic"}, "notes_on_the_results": {"notes": ["The parameters are for atoms at rest. Velocities are for the γ ray of 77.3 keV. The splitting has the sign of eQVzz, for the ground level's tabulated quadrupole moment Q of +547 mb (Stone, IAEA, INDC(NDS)-0833, 2021).", "At Au the isomer shift comes out as +5.37 mm/s.", "At Au the calculation gives a contact hyperfine field of +22.9 T, counted as positive along the crystal's net spin moment.", "By Löwdin's projections in the DFT code, Au's d orbitals hold 9.60 electrons, and dxy + dx²−y² − (dxz + dyz)/2 − dz² is +0.01, with z along the axis of Vzz. These counts move charge from anions to cations, so they compare only between sites with like neighbours, and to about 0.03 electron. A positive imbalance makes Vzz more positive, but uneven p orbitals, which aren't counted, often outweigh it.", "The isomer shift is against a source in Pt, from the density at the nucleus by a straight line that is fitted to the measured shifts of 12 sites. It misses those by nearly a fifth of their range, so the shift isn't given as a value."]}, "run_times": {"this_property": ["r²SCAN single point with electric field gradients (5 atoms, 4,032 k-points, spin-polarised): 70 s on 4 vCPUs (Intel Xeon).", "r²SCAN single point with electric field gradients on a coarser k-mesh as a check (5 atoms, 1,936 k-points, spin-polarised): 62 s on 4 vCPUs (Intel Xeon).", "r²SCAN single point (5 atoms, 896 k-points, spin-polarised): 36 s on 4 vCPUs (AMD EPYC).", "Together these used 11 vCPU-minutes."]}}